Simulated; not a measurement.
{"formula": "BaSbSe2F", "space_group": "P4/nmm", "property": "relaxed structure and formation energy", "method": {"name": "r²SCAN+rVV10", "program": "dft"}, "notes": ["A learned potential took the relaxation's first steps, and DFT finished it. No distortion of lower symmetry was looked for, except any that an order of spins or orbitals brings, so the crystal may be unstable against one.", "The values with spin–orbit coupling rest on a further run, with no atom moved. All the others leave it out.", "The hull is built from a list of measured and predicted phases of these elements, in the same method. Most of those were relaxed by a learned potential and then loosely by DFT, which in a few left the potential's cell as it was.", "A label such as Se1 counts that element's sites, in the structure's order.", "The formation energy is relative to bcc Ba, rhombohedral Sb, trigonal Se and F₂ molecules.", "Its two gaps alone don't show whether spin–orbit coupling has inverted the bands."], "caution": "Some of these results are doubtful; see the notes after them.", "structure": {"origin_choice": 2, "cell": {"a": 4.2, "c": 14.651}, "sites": [["Ba", "2c", 0.25, 0.25, 0.1075], ["Sb", "2c", 0.25, 0.25, 0.6253], ["Se", "2c", 0.25, 0.25, 0.3915], ["Se", "2c", 0.25, 0.25, 0.797], ["F", "2a", 0.75, 0.25, 0]], "relaxed_in": "r²SCAN+rVV10", "before_relaxation": {"source": "a calculated one from the Open Quantum Materials Database", "space_group": "P4/nmm", "origin_choice": 2, "cell": {"a": 4.217, "c": 14.709}, "sites": [["Ba", "2c", 0.25, 0.25, 0.1096], ["Sb", "2c", 0.25, 0.25, 0.6207], ["Se", "2c", 0.25, 0.25, 0.3938], ["Se", "2c", 0.25, 0.25, 0.7935], ["F", "2a", 0.75, 0.25, 0]]}}, "values": {"formation_energy_eV_per_atom": -1.889, "energy_above_hull_meV_per_atom": 53, "cohesive_energy_eV_per_atom": 4.15, "band_gap_eV": 0.16, "gap_is_direct": true, "least_direct_gap_eV": 0.16, "density_g_per_cm3": 5.6, "volume_Å3_per_atom": 25.84, "magnetic_order": "none", "formation_energy_with_spin_orbit_eV_per_atom": -1.886, "band_gap_with_spin_orbit_eV": 0.06, "least_direct_gap_with_spin_orbit_eV": 0.06, "dimensions_of_bonding": 3, "is_polar": false, "nearest_neighbours_Å": {"Sb–Se": 2.52, "Ba–F": 2.62}, "neighbours": {"Ba": "4 F at 2.62 Å and 4 Se at 3.28 Å [1 more Se at 4.16 Å]", "Sb": "6 Se (1 at 2.52, 4 at 2.98 and 1 at 3.43 Å)", "Se1": "5 Sb (4 at 2.98 and 1 at 3.43 Å)", "Se2": "1 Sb at 2.52 Å and 4 Ba at 3.28 Å", "F": "4 Ba at 2.62 Å"}, "lowest_mixture_of_other_formulas": [{"formula": "BaSb2Se4", "space_group": "P2_1/c", "share_of_atoms": 0.7, "formation_energy_eV_per_atom": -0.944, "structure_is_from": "the Materials Project"}, {"formula": "BaF2", "space_group": "Fm-3m", "share_of_atoms": 0.3, "formation_energy_eV_per_atom": -4.222, "structure_is_from": "the Materials Project"}], "energy_above_that_mixture_meV_per_atom": 39}, "measured": ["Measured on BaSbSe2F (P-1): volume 26.88 Å³/atom (293 K, diffraction)."], "notes_on_the_results": {"notes": ["With a gap as narrow as this crystal's, r²SCAN+rVV10 can put the wrong valley lowest, as it does in Ge.", "Through its 4 Se and 4 F, Ba shares faces with 4 Ba, edges with 4 Ba, and corners with 4 Ba and 4 Sb. Through its 6 Se, Sb shares edges with 8 Sb, and corners with 4 Ba and 4 Sb (Sb–Se–Sb 171°).", "The strongest bonds, judged by their lengths, form a three-dimensional network, which would be layers without the Sb–Se bonds of 3.43 Å or more.", "The crystal lies 53 meV per atom above another structure of this formula, a measured one (COD 1101163) in space group P-1. That structure has a formation energy of −1.942 eV per atom and 27.1 Å³ per atom, and is listed with 20 atoms in its primitive cell. On its own mesh of k-points, that structure's gap is 1.4 eV in r²SCAN+rVV10.", "No moments survive from a start with parallel spins.", "The band gap is direct, at a point near k = (0.48, 0, 0.01). Here k is in the reciprocal axes of the conventional cell.", "In r²SCAN+rVV10, a gap as narrow as this crystal's is often half the real one, or less."], "on_the_method": {"known_error": "On compounds with a large volume per atom in our tests, it missed measured formation enthalpies by 0.06 eV per atom and volumes by 1.7% on average. Its competing phases and elements may have used any of our builds. Put on one zero, their energies agreed within 0.13 meV per atom in nine of ten, but about one magnetic run in fifty ended in another state."}}, "run_times": {"relaxation_and_ground_state": ["The learned potential PET-MAD, first guess at the structure, which DFT may not use (10 atoms): 16 s on 4 vCPUs (AMD EPYC).", "r²SCAN+rVV10 single point, 4 runs (10 atoms): from 8 s (50 k-points, light settings) to 13 s (50 k-points, spin-polarised, light settings) on 4 vCPUs (AMD EPYC), summing to 42 s.", "r²SCAN+rVV10 relaxation (10 atoms, 64 k-points, 8 steps): 23 s on 4 vCPUs (AMD EPYC).", "r²SCAN+rVV10 relaxation (10 atoms, 243 k-points, 5 steps): 11 s on 16 vCPUs (AMD EPYC).", "r²SCAN+rVV10 single point with band energies, 2 runs (10 atoms, 128 k-points): 9 s (bands at 44 k-points) and 12 s (bands at 79 k-points) on 16 vCPUs (AMD EPYC).", "r²SCAN+rVV10 single point with band energies, 4 runs (10 atoms, 128 k-points): from 14 s (bands at 14 k-points) to 21 s (bands at 37 k-points) on 4 vCPUs (AMD EPYC), summing to 68 s.", "r²SCAN+rVV10+SOC single point with band energies, 2 runs (10 atoms, 50 k-points): 11 s (bands at 10 k-points) and 47 s (with a search for the band edges over many further k-points) on 16 vCPUs (AMD EPYC).", "Together these used 34 vCPU-minutes."]}}